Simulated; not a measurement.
{"formula": "Mg2Ru5GaP2", "space_group": "P4/mbm", "property": "optical response and colour of a metal", "method": {"name": "r²SCAN", "program": "dft", "known_error": "In our tests on 21 metals, its reflectance near 633 nm missed the measured one by 4 percentage points in the median, but by 19 to 28 in copper, TiN and AuAl₂, and in an earlier test by 38 in VN."}, "notes": ["The spectrum is that of independent particles, without local fields or spin–orbit coupling. The free electrons' damping isn't calculated, but taken as 0.1 eV. The transitions between bands are smeared by 0.1 eV, and their lifetimes, which would smooth peaks and dips, are left out.", "A reflectance is a flat surface's at normal incidence, and the colour is that of its mirror reflection in daylight. They and ε are means over polarisations. The film is free-standing and has that mean ε, and the sunlight is AM1.5G. The sphere is far smaller than the wavelength, and a value for a range is a mean over photon energy. The dip is the lowest clear local minimum from 390 to 750 nm, and its place is only rough.", "The lowest plasmon is taken as the first energy at which ε₁ rises through zero with an ε₂ under 2, or under 5 if that zero is sharp. The strongest peak of energy loss can lie far higher. Over 8 eV ε₁ often grazes zero, so the plasmon can be many eV wide, and another zero could have counted. Its energy hasn't been tested against measurement."], "structure": {"cell": {"a": 9.658, "c": 3.054}, "sites": [["Mg", "4g", 0.1722, 0.6722, 0], ["Ru", "2c", 0, 0.5, 0.5], ["Ru", "8j", 0.0726, 0.2061, 0.5], ["Ga", "2a", 0, 0, 0], ["P", "4g", 0.369, 0.869, 0]], "relaxed_in": "r²SCAN", "starting_structure": "a calculated one from the Alexandria database"}, "values": {"unscreened_plasma_energy_of_free_electrons_eV": 3.88, "least_unscreened_plasma_energy_over_polarisations_eV": 3.15, "polarisation_of_plasmon_and_onset": "along c", "lowest_plasmon_eV": 21.08, "interband_onset_eV": null, "reflectance_percent": {"450 nm": 39, "550 nm": 46, "633 nm": 42, "650 nm": 40}, "permittivity_at_633_nm": {"ε1": 6.4, "ε2": 14}, "dip_in_reflectance": {"wavelength_nm": 430, "reflectance_percent": 36}, "interband_ε2": {"0.5 eV": 51, "0.75 eV": 20, "1 eV": 19, "1.25 eV": 17, "1.5 eV": 14, "2 eV": 14, "3 eV": 10, "5 eV": 7.9}, "colour_CIELAB": {"L*": 73, "a*": -5, "b*": 6, "C*": 8}, "sunlight_absorbed_by_an_opaque_piece_percent": 49, "daylight_through_a_10_nm_film_percent": 30, "width_of_hyperbolic_range_eV": 0.0, "absorption_of_a_small_sphere_in_water_um2_per_um3": {"400 to 700 nm": 15, "700 to 1350 nm": 8.9}, "mean_interband_ε2_from_800_to_2500_nm": 21}, "ground_state": {"method": "r²SCAN", "program": "dft", "energy_above_hull_meV_per_atom": 0, "magnetic_order": "none"}, "notes_on_the_results": {"notes": ["The free electrons' plasma energy is 3.88 eV (3.2 across c and 5.0 along c). The plasmon is given for light polarised along c, where the crystal conducts best. That polarisation's ε₁ first rises through zero at 1.30 eV, but with an ε₂ of 9.9 that is too damped to count as a plasmon. The lowest zero that is sharp, or has little loss, is the plasmon at 21.08 eV.", "Up to 8 eV, the mean ε₂ of the transitions between bands has local peaks of 15 at 2.2 eV, 13 at 3.4 eV and 9.3 at 5.5 eV. For light polarised along c, the ε₂ of the transitions between bands is already over 1 at 0.3 eV, the lowest energy that is looked at, so no onset is given. A clear window, in which it stays under 1 just above the plasmon, is looked for only where the plasmon lies under 5 eV.", "At 633 nm, depending on the polarisation, it reflects 39% across c and 47% along c, a contrast of 8 points.", "Between 0.5 and 5 eV, a small sphere of it in water absorbs with its most prominent peak at 4.48 eV, where its cross-section for each volume is 44 μm² per μm³ and ε is 1.5 + 6.8i for the polarisation that absorbs most. The sphere's plasmon needs ε₁ near −3.5 and a small ε₂.", "From 1.30 eV to 1.67 eV, ε₁ is negative for one polarisation and positive for another, and that is the widest of several such stretches. But to count as hyperbolic it has to be larger in size than ε₂ in both, and no such range is 0.05 eV wide. Within that stretch it comes nearest at 1.48 eV, where ε is −5.3 + 16i across c and 5.4 + 12i along c."]}, "run_times": {"this_property": ["r²SCAN single point with independent-particle optics (20 atoms, 224 k-points, 112-point k-mesh for the optics, 264 bands, k·p interpolation between the k-points): 3.6 min on 4 vCPUs (AMD EPYC)."]}}